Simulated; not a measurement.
{"formula": "CaMgMnF6", "space_group": "P-31c", "property": "surface energy and band edges", "of": {"face": "(0 0 0 1)", "termination": "half a plane of Mn, with 3 F at 1.14 Å beneath it as cut"}, "method": {"name": "r²SCAN+U (U = 1.7 eV on Mn) on a slab", "program": "dft"}, "notes": ["The cut leaves half of one plane on each side, and a face that ends in a whole plane can have very different values.", "The cut breaks 11.6 Mn–F (2.15 Å) bonds per nm², for the two new faces together.", "With a U, the d or f electrons at a face may have several states, and no other was sought.", "The slab is bare and stoichiometric. A learned potential (PET-OMat) chose its cut and starting positions, from which r²SCAN+U relaxed it.", "The remaining notes are on the crystal's structure and ground state.", "In our tests on five chlorides and bromides, the gap in r²SCAN with a U was up to 1.5 eV too narrow. We have tested no fluoride, whose gap may be several eV too narrow.", "r²SCAN+U can choose the wrong magnetic order, or give one to a crystal that really has none."], "caution": "Some of these results are doubtful; see the notes after them.", "values": {"surface_energy_J_per_m2": null, "ionisation_energy_eV": null, "electron_affinity_eV": null}, "structure": {"cell": {"a": 5.465, "c": 8.875}, "sites": [["Ca", "2c", "1/3", "2/3", 0.25], ["Mg", "2d", "2/3", "1/3", 0.25], ["Mn", "2b", 0, 0, 0], ["F", "12i", 0.0364, 0.3509, 0.6285]], "relaxed_in": "r²SCAN+U (U = 1.7 eV on Mn)", "starting_structure": "a calculated one from the Alexandria database", "slab": {"atoms": 72, "thickness_A": 17.7, "surface_cell": {"a": 5.47, "b": 9.47, "gamma": 90.0}}}, "ground_state": {"method": "r²SCAN+U", "program": "dft", "energy_above_hull_meV_per_atom": 75, "magnetic_order": "antiferromagnetic", "kind_of_order_is_decided_in_this_method": false}, "notes_on_the_results": {"notes": ["More than 3.5 Å below the face, neighbouring atoms move 1.2 Å against each other as the slab relaxes, so it may no longer be a piece of this crystal. So its figures are unreliable, and none is given as a value.", "The remaining notes are on the crystal's structure and ground state.", "The magnetic order is undecided, since the lowest states are too close to rank with confidence.", "The gap depends on the order: in r²SCAN+U and on the same k-points, another state, with a net moment of 5.0 μB per formula unit, has a gap that is 0.34 eV narrower."], "on_the_method": {"known_error": "None applies, since it gives no value."}}, "run_times": {"this_property": ["The learned potential PET-OMat, first guess at the structure, which DFT may not use (18 atoms): 9 s on 4 vCPUs (Intel Xeon).", "The learned potential PET-OMat, screening and relaxations of candidate slabs, 4 runs: from 1.8 min (at most 96 atoms, 1 face) to 8.0 min (at most 96 atoms, 11 faces) on 16 vCPUs (AMD EPYC), summing to 19 min.", "r²SCAN+U relaxation in a fixed cell, 7 runs (6 k-points, spin-polarised, cell with vacuum): from 61 s (54 atoms, 5 steps) to 4.2 min (54 atoms, 9 steps) on 16 vCPUs, summing to 14 min.", "r²SCAN+U single point, 12 runs (spin-polarised): from 18 s (72 atoms, 3 k-points, cell with vacuum) to 2.5 min (108 atoms, 8 k-points, cell with vacuum) on 16 vCPUs, summing to 14 min.", "r²SCAN+U single point, 2 runs (18 atoms, spin-polarised): 21 s (48 k-points) and 56 s (64 k-points) on 4 vCPUs (Intel Xeon).", "r²SCAN+U single point with band energies, 3 runs (8 k-points, bands at 22 k-points, spin-polarised, cell with vacuum): from 4.0 min (108 atoms) to 5.8 min (90 atoms) on 16 vCPUs, summing to 14 min.", "r²SCAN+U single point with band energies, 2 runs (18 atoms, bands at 1 k-point, spin-polarised): 20 s (24 k-points) and 22 s (48 k-points) on 4 vCPUs (Intel Xeon).", "HSE06 single point (18 atoms, 24 k-points, spin-polarised): 23 s on 16 vCPUs (AMD EPYC).", "HSE06 single point, 2 runs (spin-polarised, cell with vacuum): 2.0 min (72 atoms, 3 k-points) and 2.1 min (54 atoms, 6 k-points) on 16 vCPUs (AMD EPYC).", "Together these used 17 vCPU-hours.", "These runs were for 4 cuts of its faces together."]}}